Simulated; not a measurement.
{"formula": "CaIr2Al5", "space_group": "Immm", "property": "Bader charges", "method": {"name": "r²SCAN, with Bader's analysis of the density", "program": "our DFT code", "known_error": "In our tests on over 100 crystals, our DFT code's and VASP's mean charges of an element differed by 0.01 e in the median, and by about 0.3 e at most, in perchlorates, where our DFT code's match a calculation with all the electrons."}, "notes": ["Sites are numbered by element in the order of the structure's list, and are given only where an element's atoms differ by 0.05 e or more.", "A Bader charge is not an oxidation state: in a salt it's usually smaller, and in an alloy it also counts how the atoms share the space.", "Our own script averages the atoms' charges, and gives any maximum of the density on a bond between two like atoms of a non-metal or metalloid to those atoms.", "Electrons between the atoms, as in an electride, count as an atom's unless the density has a maximum there.", "The values leave out spin–orbit coupling."], "structure": {"cell": {"a": 3.892, "b": 7.383, "c": 10.03}, "sites": [["Ca", "2a", 0, 0, 0], ["Ir", "4j", 0.5, 0, 0.2603], ["Al", "2d", 0.5, 0, 0.5], ["Al", "8l", 0, 0.192, 0.3444]], "relaxed_in": "r²SCAN", "starting_structure": "a calculated one from the Open Quantum Materials Database"}, "values": {"mean_charges_e": {"Ca": 1.42, "Ir": -4.49, "Al": 1.51}, "charges_of_unlike_sites_e": {"Al1": 1.62, "Al2": 1.49}, "mean_basin_volumes_Å3": {"Ca": 14.4, "Ir": 39.7, "Al": 10.1}}, "ground_state": {"method": "r²SCAN", "program": "our DFT code", "energy_above_hull_meV_per_atom": 99, "magnetic_order": "none"}, "run_times": {"this_property": ["Our DFT code, r²SCAN single point with Bader charges (8 atoms, 640 k-points): 15 s on 4 vCPUs (AMD EPYC)."]}}